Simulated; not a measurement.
{"formula": "FeMoSbO6", "space_group": "P4_2nm", "property": "magnetocrystalline anisotropy and orbital moments", "method": {"name": "r²SCAN with spin–orbit coupling, by second variation with a local stand-in for r²SCAN's exchange–correlation kernel in the spins' response", "program": "dft", "known_error": "On insulators with first-row d³ or high-spin d⁵ ions in our tests, it missed the measured anisotropy by up to 0.35 meV per magnetic atom."}, "notes": ["The finest k-mesh has 1,176 points, with 220 empty bands and a smearing of 0.1 eV.", "An element's sites are numbered as they come in the structure.", "The remaining notes are on the crystal's structure and ground state.", "The gap in r²SCAN+U may be too narrow, but a U on Mo or W can also open a gap in a crystal that is really a metal.", "r²SCAN+U can choose the wrong magnetic order, or give one to a crystal that really has none."], "caution": "Some of these results are doubtful; see the notes after them.", "values": {"anisotropy_constant_MJ_per_m3": null}, "structure": {"cell": {"a": 4.633, "c": 9.487}, "sites": [["Fe", "2a", 0, 0, 0], ["Mo", "2a", 0, 0, 0.3345], ["Sb", "2a", 0, 0, 0.6648], ["O", "4c", 0.1896, 0.1896, 0.4976], ["O", "4c", 0.2015, 0.2015, 0.1728], ["O", "4c", 0.2082, 0.2082, 0.821]], "relaxed_in": "r²SCAN+U (U = 2.5 eV on Fe and 2.7 eV on Mo)", "starting_structure": "a calculated one from the Alexandria database"}, "ground_state": {"method": "r²SCAN+U", "program": "dft", "energy_above_hull_meV_per_atom": 34, "magnetic_order": "antiferromagnetic"}, "notes_on_the_results": {"notes": ["None of the figures below is given as a value, since r²SCAN loses the gap that the crystal has in its ground state.", "Spin–orbit coupling is added to the collinear state by second variation. In r²SCAN the spin moments within atomic spheres are Fe ±3.47, Mo ±0.55, O1 ±0.05 μB. This calculation leaves out the U, so its moments and gap differ from the ground state's. The magnetic atoms are taken to be those of Fe and Mo.", "The spins come out lying in the plane at right angles to c. Along c they cost 0.237 meV per magnetic atom more, so K = −0.75 MJ/m³, to within about 0.24 from the k-points and their smearing.", "Orbital moments within atomic spheres, in second variation, with the spins along c and then along a, and positive where parallel to the atom's spin: Fe 0.043 and 0.041; Mo −0.043 and −0.051 μB.", "In the calculated order, spins are opposed in all of the Fe–Mo pairs at 3.17 Å and in half at 3.63 Å. The real crystal's pattern can be another."]}, "run_times": {"this_property": ["r²SCAN single point with force-theorem magnetic anisotropy, 3 runs (36 atoms, spin-polarised): from 1.7 min (32 k-points) to 14 min (147 k-points, 1,176-point k-mesh for the non-self-consistent bands) on 16 vCPUs (AMD EPYC), summing to 18 min.", "pymatgen, Ewald sums of magnetic dipoles: 1 s on 4 vCPUs (AMD EPYC).", "Together these used 4.9 vCPU-hours."]}}